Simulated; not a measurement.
{"formula": "LuFeTeO6", "space_group": "P-31c", "property": "band gap", "method": {"name": "HSE06, without phonons or spin–orbit coupling, but for the values that name the coupling", "program": "dft", "known_error": "In our tests on 44 magnetic insulators of 3d metals, HSE06 missed the measured gap, mostly an edge of absorption, by 0.7 eV on average, and was usually too wide."}, "notes": ["Whether the gap is direct is judged in the zone of the magnetic cell, which is twice as large as the crystal's primitive cell and folds its bands.", "Excitations within a partly filled d shell can absorb light far below this gap.", "That is with the moments along c, and is only an estimate, since a magnet's band edges may be other states in the two methods.", "The remaining notes are on the crystal's structure and ground state.", "r²SCAN+U can choose the wrong magnetic order, or give one to a crystal that really has none."], "structure": {"cell": {"a": 5.145, "c": 9.493}, "sites": [["Lu", "2b", 0, 0, 0], ["Fe", "2c", "1/3", "2/3", 0.25], ["Te", "2d", "2/3", "1/3", 0.25], ["O", "12i", 0.0146, 0.364, 0.6373]], "relaxed_in": "r²SCAN+U (U = 2.5 eV on Fe)", "starting_structure": "a guess, made by putting other elements into another crystal's structure, and relaxing or resizing it with learned potentials"}, "values": {"band_gap_eV": 3.89, "gap_type": "indirect", "least_direct_gap_eV": 3.94, "band_gap_with_spin_orbit_eV": 3.88, "sizes_of_the_largest_moments_within_atomic_spheres_μB": {"Fe": 4.06}}, "ground_state": {"method": "r²SCAN+U", "program": "dft", "energy_above_hull_meV_per_atom": 4, "band_gap_eV": 2.81, "band_gap_with_spin_orbit_eV": 2.81, "magnetic_order": "antiferromagnetic"}, "notes_on_the_results": {"notes": ["The gap with spin–orbit coupling is HSE06's, less the 0.01 eV that the coupling takes from the gap in r²SCAN+U on this structure."]}, "run_times": {"this_property": ["HSE06 single point with band energies (36 atoms, 16 k-points, bands at 7 k-points, spin-polarised): 2.1 min on 32 vCPUs (Intel Xeon)."]}}